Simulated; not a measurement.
{"formula": "ThTe3", "space_group": "P2_1/m", "property": "infrared spectrum", "method": {"name": "r²SCAN+rVV10, from the harmonic vibrations at Γ and the Born charges, with the response to a field in r²SCAN", "program": "dft", "known_error": "In our tests of r²SCAN on 200 measured infrared and Raman lines of 41 crystals, half of the frequencies were within 1.6% and nine in ten within 7%, soft ones worst, but no intensity was compared with a measurement."}, "notes": ["By symmetry, the optical modes are 8Ag + 4Bg, seen in Raman spectra alone; and 3Au + 6Bu, seen in infrared spectra alone.", "Only a few kinds of bond are examined in naming a mode's motion, so it may also stretch others.", "The lines are at their harmonic, transverse frequencies. Stability away from Γ wasn't calculated. Intensities are areas, averaged over directions and for a mole of the formula as it's written. A relative one has the largest as 100, and is null where symmetry forbids the line. Brackets give the direction of the field that is absorbed. Only the main shares of the kinetic energy are given.", "The values leave out spin–orbit coupling.", "The remaining notes are on the crystal's structure and ground state.", "Without spin–orbit coupling, a narrow gap in r²SCAN+rVV10 of a compound of Sb, Te, Hg or Tl can be too wide as well as too narrow.", "With spin–orbit coupling a gap in r²SCAN+rVV10 is usually too narrow, so it needn't be nearer the real one than the gap without."], "values": {"infrared_active_lines": 9, "strongest_line_cm-1": 120, "its_intensity_km_per_mol": 203, "total_intensity_km_per_mol": 385, "highest_polar_longitudinal_frequency_cm-1": 190, "lines": [{"frequency_cm-1": 31, "symmetry": "Ag", "relative_intensity": null, "raman_active": true, "kinetic_energy": "Te 96%", "motion": "shifts Te₂ groups"}, {"frequency_cm-1": 35, "symmetry": "Bu (⊥ b)", "relative_intensity": 3, "raman_active": false, "kinetic_energy": "Te 90%", "motion": "turns Te₂ groups"}, {"frequency_cm-1": 42, "symmetry": "Bg", "relative_intensity": null, "raman_active": true, "kinetic_energy": "Te 61%, Th 39%"}, {"frequency_cm-1": 43, "symmetry": "Ag", "relative_intensity": null, "raman_active": true, "kinetic_energy": "Th 51%, Te 49%"}, {"frequency_cm-1": 63, "symmetry": "Au (∥ b)", "relative_intensity": 0, "raman_active": false, "kinetic_energy": "Te 100%", "motion": "turns Te₂ groups"}, {"frequency_cm-1": 64, "symmetry": "Ag", "relative_intensity": null, "raman_active": true, "kinetic_energy": "Te 67%, Th 33%", "motion": "shifts Te₂ groups"}, {"frequency_cm-1": 65, "symmetry": "Bg", "relative_intensity": null, "raman_active": true, "kinetic_energy": "Te 100%", "motion": "turns Te₂ groups"}, {"frequency_cm-1": 88, "symmetry": "Au (∥ b)", "relative_intensity": 0, "raman_active": false, "kinetic_energy": "Te 100%"}, {"frequency_cm-1": 94, "symmetry": "Bg", "relative_intensity": null, "raman_active": true, "kinetic_energy": "Te 100%"}, {"frequency_cm-1": 101, "symmetry": "Bu (⊥ b)", "relative_intensity": 11, "raman_active": false, "kinetic_energy": "Te 99%"}, {"frequency_cm-1": 105, "symmetry": "Bu (⊥ b)", "relative_intensity": 1, "raman_active": false, "kinetic_energy": "Te 88%"}, {"frequency_cm-1": 105, "symmetry": "Ag", "relative_intensity": null, "raman_active": true, "kinetic_energy": "Te 91%"}, {"frequency_cm-1": 112, "symmetry": "Ag", "relative_intensity": null, "raman_active": true, "kinetic_energy": "Te 86%"}, {"frequency_cm-1": 117, "symmetry": "Bg", "relative_intensity": null, "raman_active": true, "kinetic_energy": "Th 61%, Te 39%", "motion": "stretches Th–Te"}, {"frequency_cm-1": 120, "symmetry": "Au (∥ b)", "relative_intensity": 100, "raman_active": false, "kinetic_energy": "Th 62%, Te 38%", "motion": "stretches Th–Te"}, {"frequency_cm-1": 131, "symmetry": "Ag", "relative_intensity": null, "raman_active": true, "kinetic_energy": "Th 51%, Te 49%", "motion": "stretches Th–Te"}, {"frequency_cm-1": 135, "symmetry": "Bu (⊥ b)", "relative_intensity": 45, "raman_active": false, "kinetic_energy": "Th 52%, Te 48%", "motion": "stretches Th–Te"}, {"frequency_cm-1": 138, "symmetry": "Ag", "relative_intensity": null, "raman_active": true, "kinetic_energy": "Te 70%, Th 30%", "motion": "stretches Th–Te"}, {"frequency_cm-1": 145, "symmetry": "Bu (⊥ b)", "relative_intensity": 16, "raman_active": false, "kinetic_energy": "Te 57%, Th 43%", "motion": "stretches Th–Te"}, {"frequency_cm-1": 187, "symmetry": "Bu (⊥ b)", "relative_intensity": 12, "raman_active": false, "kinetic_energy": "Te 93%", "motion": "stretches Te–Te"}, {"frequency_cm-1": 188, "symmetry": "Ag", "relative_intensity": null, "raman_active": true, "kinetic_energy": "Te 93%", "motion": "stretches Te–Te"}]}, "structure": {"cell": {"a": 6.216, "b": 4.414, "c": 10.506, "beta": 97.71}, "sites": [["Th", "2e", 0.2148, 0.25, 0.341], ["Te", "2e", 0.0549, 0.25, 0.8314], ["Te", "2e", 0.6137, 0.25, 0.8437], ["Te", "2e", 0.7351, 0.25, 0.4367]], "relaxed_in": "r²SCAN+rVV10", "starting_structure": "a calculated one from the Materials Project"}, "ground_state": {"method": "r²SCAN+rVV10", "program": "dft", "energy_above_hull_meV_per_atom": 0, "magnetic_order": "none"}, "notes_on_the_results": {"notes": ["The Born charges, as means over directions and each element's atoms, are 3.85 for Th and −1.28 for Te. A line's dipole needn't follow from the mean Born charges, since their principal values run from 2.52 to 5.48 for Th and from −2.94 to 0.18 for Te."]}, "run_times": {"this_property": ["r²SCAN+rVV10 finite-difference Γ-point phonons with their ground state (8 atoms, 144 k-points): 1.9 min on 16 vCPUs (Intel Xeon).", "r²SCAN DFPT permittivity and Born charges with their ground state (8 atoms, 144 k-points, 540-point k-mesh for the density and further k-points of its own for the field's response): 3.0 min on 16 vCPUs (AMD EPYC).", "Together these used 79 vCPU-minutes."]}}